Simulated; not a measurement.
{"formula": "YbNi2", "space_group": "Fd-3m", "property": "Bader charges", "method": {"name": "r²SCAN, with Bader's analysis of the density", "program": "our DFT code", "known_error": "In our tests on over 100 crystals, our DFT code's and VASP's mean charges of an element differed by 0.01 e in the median, and by about 0.3 e at most, in perchlorates, where our DFT code's match a calculation with all the electrons."}, "notes": ["A Bader charge is not an oxidation state: in a salt it's usually smaller, and in an alloy it also counts how the atoms share the space.", "Our own script averages the atoms' charges, and gives any maximum of the density on a bond between two like atoms of a non-metal or metalloid to those atoms.", "Electrons between the atoms, as in an electride, count as an atom's unless the density has a maximum there.", "The values leave out spin–orbit coupling.", "The remaining notes are on the crystal's structure and ground state.", "r²SCAN binds trivalent Yb too weakly, by about 0.6 eV for each Yb atom beyond its usual error, and divalent YbCl₂ by 0.4, in our tests against measurement. It also puts Yb's filled 4f levels too high, which narrows the gap of a compound of divalent Yb or closes it."], "caution": "The crystal's structure or ground state is in some doubt; see the notes after the results.", "values": {"mean_charges_e": {"Yb": 1.24, "Ni": -0.62}, "mean_basin_volumes_Å3": {"Yb": 14.5, "Ni": 14.7}}, "structure": {"origin_choice": 2, "cell": {"a": 7.051}, "sites": [["Yb", "8a", 0.125, 0.125, 0.125], ["Ni", "16d", 0.5, 0.5, 0.5]], "relaxed_in": "r²SCAN", "starting_structure": "a measured one from the Crystallography Open Database"}, "ground_state": {"method": "r²SCAN", "program": "our DFT code", "energy_above_hull_meV_per_atom": 0, "magnetic_order": "ferromagnetic"}, "notes_on_the_results": {"notes": ["The remaining notes are on the crystal's structure and ground state.", "Learned potentials relaxed some other structures of this formula and put them higher, and DFT didn't calculate them, so one may still be lower.", "DFT often gives a metal weak moments that the real one lacks, so this one's may not be real.", "Spin–orbit coupling takes the ground state's density of states at the Fermi level from 1.66 to 2.73 per eV per atom. So large a change may come from a sharp peak, and is then unreliable."]}, "run_times": {"this_property": ["Our DFT code, r²SCAN single point with Bader charges (6 atoms, 1,024 k-points, spin-polarised): 68 s on 4 vCPUs (AMD EPYC)."]}}